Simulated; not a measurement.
{"material": "amorphous Zr₆₇Si₃₃ oxide", "nominal_atomic_percent": {"O": 66.67, "Si": 11.0, "Zr": 22.33}, "how_its_cells_were_made": "The learned potential PET-MAD-S 1.6 cooled 6 melts of about 100 atoms (starting temperature 3700 to 4200 K) at 80 to 93 K/ps, with its pressure corrected to DFT's, to 45% of their starting temperature, and then to 300 K in a few ps. VASP, in r²SCAN+rVV10 without spin, then relaxed each glass's atoms and volume at 0 K. Springs kept the hot anions from pairing. So fast a quench leaves more disorder than a real glass has, and the composition may really crystallise or unmix.", "cell": "Number 1 of 6. One cell's values scatter about the glass's.", "atoms_in_the_cell": {"O": 66, "Si": 11, "Zr": 22}, "structure": {"method": "A learned potential's quench, last relaxed in r²SCAN+rVV10 by our DFT code.", "cubic_cell_side_angstrom": 10.97, "positions_angstrom": {"O": [[7.85, 4.03, 8.98], [10.02, 6.73, 0.63], [0.32, 8.36, 5.86], [4.85, 0.29, 0.16], [7.21, 1.29, 7.9], [3.7, 6.13, 6.54], [10.77, 2.13, 4.98], [2.02, 9.93, 4.18], [5.41, 7.49, 8.6], [6.29, 9.31, 10.28], [2.85, 1.94, 9.84], [9.72, 1.42, 1.51], [7.57, 10.9, 3.55], [1.42, 2.97, 7.55], [5.63, 7.27, 0.39], [3.06, 8.66, 10.74], [3.73, 1.13, 4.48], [9.37, 4.19, 0.93], [7.14, 3.29, 6.19], [3.73, 2.94, 1.19], [0.46, 8.79, 10.35], [2.06, 7.33, 4.21], [5.16, 9.91, 4.89], [2.07, 1.85, 2.68], [9.4, 5.61, 3.03], [6.46, 5.66, 6.69], [5.22, 10.55, 8.04], [3.81, 4.2, 8.58], [3.76, 5.1, 2.92], [9.35, 9.61, 7.06], [2.04, 0.45, 6.43], [0.75, 5.17, 1.87], [9.74, 2.49, 10.14], [10.85, 0.35, 8.91], [6.99, 4.97, 4.18], [8.48, 1.0, 5.78], [5.22, 7.34, 4.35], [3.51, 8.72, 6.19], [4.75, 3.97, 5.29], [10.07, 4.75, 8.24], [5.86, 1.11, 5.58], [9.77, 9.42, 1.15], [0.82, 8.01, 2.0], [7.37, 7.32, 2.77], [9.35, 4.63, 5.41], [7.5, 2.17, 0.53], [9.7, 2.41, 7.59], [5.55, 2.31, 2.81], [9.32, 6.96, 6.89], [2.32, 10.19, 8.81], [7.02, 8.32, 6.06], [2.22, 3.21, 4.95], [3.78, 7.65, 2.12], [8.39, 10.93, 9.72], [6.23, 4.81, 1.35], [3.67, 10.54, 2.24], [1.14, 0.41, 0.33], [1.86, 7.62, 8.49], [9.27, 8.58, 4.56], [5.44, 2.4, 9.76], [7.74, 7.01, 9.55], [8.58, 3.05, 3.39], [3.89, 1.91, 7.53], [10.78, 10.88, 3.69], [5.73, 9.37, 2.58], [1.29, 5.32, 6.36]], "Si": [[8.6, 4.56, 3.99], [10.73, 8.18, 0.74], [7.11, 1.7, 6.34], [9.02, 2.64, 0.67], [6.25, 4.49, 5.58], [9.33, 3.41, 8.83], [9.65, 8.32, 6.16], [10.14, 5.42, 1.61], [6.32, 7.69, 9.92], [4.05, 2.68, 8.98], [1.97, 8.82, 9.57]], "Zr": [[9.13, 0.38, 7.85], [1.67, 1.07, 8.35], [3.06, 4.16, 6.67], [3.64, 3.08, 3.44], [3.74, 8.81, 3.88], [1.98, 7.24, 6.57], [5.7, 6.43, 2.38], [10.91, 3.74, 6.34], [0.34, 8.95, 3.83], [5.27, 7.55, 6.61], [2.88, 1.07, 0.93], [4.15, 0.06, 6.42], [10.22, 0.04, 10.93], [8.15, 5.82, 8.02], [5.52, 0.39, 3.46], [1.53, 1.06, 4.5], [4.69, 9.24, 0.77], [6.26, 0.3, 9.54], [5.73, 3.07, 0.84], [2.26, 6.32, 2.52], [9.2, 1.19, 3.81], [7.14, 8.74, 4.1]]}}, "density": {"method": "The volume that VASP's r²SCAN+rVV10 gave after the learned potential's quench.", "known_error": "It was 4% from the measured density (root mean square) in 45 oxide glasses and dense films.", "g_per_cm3": 4.24}, "thermal_conductivity": {"method": "Calculated by the harmonic theory of Allen and Feldman, in r²SCAN+rVV10 without spin, by our plane-wave PAW DFT code. That relaxed the cell's atoms again at its volume, to 0.003 eV/Å, and found its force constants by perturbation theory, at 500 eV and Γ. They were interpolated to 4×4×4 wavevectors, with the long-ranged forces of the Born charges. A mode's diffusivity sums its couplings to the others by the heat flux, and we gave that sum's delta function a Gaussian's standard deviation of 1.3 meV, which is four spacings of the lower half of the modes. The modes have Bose–Einstein statistics, and the structure is frozen at every temperature. Anharmonicity, the long free paths of sound waves, any electrons' heat and a film's interfaces are left out.", "known_error": "It usually reads low, and it failed its check on films. For about 55 bulk oxide glasses at room temperature, it gave a median 0.8 of the measured value, and 0.65 to 1.1 for eight in ten. About a quarter of those were measured as diffusivities, which we multiplied by our own heat capacities. For 19 oxide and nitride films the median was 0.8 too, but that range was 0.5 to 1.6, and it predicted the changes between one laboratory's films no better than assuming none. In–Zn and In–Ga–Zn oxides read 0.45 to 0.75, and no oxide of Hf or Zr could be checked. Other temperatures are nearly unchecked, and the cold values can be much lower still, as Si₃N₄'s was at 100 K.", "at_300_k_w_per_m_k": 0.841, "along_x_y_and_z_at_300_k_w_per_m_k": [0.839, 0.884, 0.799], "by_temperature_w_per_m_k": {"100 K": 0.42, "150 K": 0.584, "200 K": 0.699, "250 K": 0.781, "300 K": 0.841, "400 K": 0.917, "500 K": 0.961, "600 K": 0.988}}, "dielectric_response": {"method": "Perturbation theory in r²SCAN+rVV10 by our DFT code, on a shifted 2×2×2 mesh, with the ions' part from the harmonic modes at Γ. One soft mode can dominate that part in a cell.", "known_error": "These weren't themselves checked against measurements. In 356 oxide cells both constants were a median 2% above those of a method in VASP, whose static constant erred by about 25% against measured oxides. That one was 1.6 to 1.8 times too high for five of nine films with much La or Zr, and only 0.4 to 0.6 of the four highest measured constants, those of Nb₂O₅, SrTa₂O₆, LaLuO₃ and a bismuth borate.", "electronic_dielectric_constant": 3.64, "static_dielectric_constant": 12.9, "mean_born_charges_e": {"O": -2.21, "Si": 3.55, "Zr": 4.84}}, "run_times": ["r²SCAN+rVV10 relaxation, perturbation theory with a field and Allen–Feldman sums in our DFT code (99 atoms): 596 s on 16 vCPUs (AMD EPYC)."]}